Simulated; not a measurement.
{"formula": "SrAgGa2Al", "space_group": "I-4m2", "property": "relaxed structure and formation energy", "method": {"name": "r²SCAN", "program": "dft", "known_error": "On alloys and other crystals with few anions or none in our tests, it missed measured formation enthalpies by 0.05 eV per atom and volumes by 1.5% on average. Its competing phases and elements may have used any of our builds. Put on one zero, their energies agreed within 0.13 meV per atom in nine of ten, but about one magnetic run in fifty ended in another state."}, "notes": ["A learned potential took the relaxation's first steps, and DFT finished it. No distortion of lower symmetry was looked for, except any that an order of spins or orbitals brings, so the crystal may be unstable against one.", "The hull is built from a list of measured and predicted phases of these elements, in the same method. Most of those were relaxed by a learned potential and then loosely by DFT, which in a few left the potential's cell as it was.", "In our tests the cohesive energies of 22 transition metals missed by 0.4 eV per atom on average, and a compound carries its elements' errors in proportion.", "The states at the Fermi level are averaged over about 0.1 eV.", "The formation energy is relative to fcc Sr (ferromagnetic in r²SCAN, unlike the real metal; the moments lower that metal by about 8 meV per Sr atom), fcc Ag, α-Ga and fcc Al.", "Our list of phases has no other structure of this formula, so none was compared."], "values": {"formation_energy_eV_per_atom": -0.413, "energy_above_hull_meV_per_atom": 0, "cohesive_energy_eV_per_atom": 3.2, "band_gap_eV": 0.0, "states_at_fermi_level_per_eV_per_atom": 0.32, "unenhanced_sommerfeld_coefficient_mJ_per_K2_per_mol_of_atoms": 0.76, "density_g_per_cm3": 5.68, "volume_Å3_per_atom": 21.15, "magnetic_order": "none", "dimensions_of_bonding": 3, "is_polar": false, "nearest_neighbours_Å": {"Ga–Ga": 2.54, "Ag–Ga": 2.65, "Ga–Al": 2.65, "Sr–Ga": 3.33}, "neighbours": {"Sr": "8 Ga at 3.33 Å, 4 Ag at 3.53 Å and 4 Al at 3.53 Å", "Ag": "4 Ga at 2.65 Å, 4 Al at 3.08 Å and 4 Sr at 3.53 Å [distorted cuboctahedron]", "Ga": "1 Ga at 2.54 Å, 2 Ag at 2.65 Å, 2 Al at 2.65 Å and 4 Sr at 3.33 Å", "Al": "4 Ga at 2.65 Å, 4 Ag at 3.08 Å and 4 Sr at 3.53 Å [distorted cuboctahedron]"}, "lowest_mixture_of_other_formulas": [{"formula": "SrAg8Al4", "space_group": "I4/mmm", "share_of_atoms": 0.325, "formation_energy_eV_per_atom": -0.176, "structure_is_from": "OQMD"}, {"formula": "SrGa2", "space_group": "P6/mmm", "share_of_atoms": 0.3, "formation_energy_eV_per_atom": -0.602, "structure_is_from": "the Materials Project"}, {"formula": "SrGa2Al2", "space_group": "I4/mmm", "share_of_atoms": 0.25, "formation_energy_eV_per_atom": -0.433, "structure_is_from": "the Materials Project"}, {"formula": "SrGa4", "space_group": "I4/mmm", "share_of_atoms": 0.125, "formation_energy_eV_per_atom": -0.479, "structure_is_from": "the Materials Project"}], "energy_above_that_mixture_meV_per_atom": -7}, "structure": {"cell": {"a": 4.358, "c": 11.133}, "sites": [["Sr", "2a", 0, 0, 0], ["Ag", "2c", 0, 0.5, 0.25], ["Ga", "4e", 0, 0, 0.3858], ["Al", "2d", 0, 0.5, 0.75]], "relaxed_in": "r²SCAN", "before_relaxation": {"source": "a calculated one from the Open Quantum Materials Database", "space_group": "I-4m2", "cell": {"a": 4.386, "c": 11.192}, "sites": [["Sr", "2a", 0, 0, 0], ["Ag", "2c", 0, 0.5, 0.25], ["Ga", "4e", 0, 0, 0.3854], ["Al", "2d", 0, 0.5, 0.75]]}}, "notes_on_the_results": {"notes": ["The relaxed crystal is itself among the listed phases, one from OQMD.", "No moments survive from a start with parallel spins."]}, "run_times": {"relaxation_and_ground_state": ["The learned potential PET-MAD, first guess at the structure, which DFT may not use (5 atoms): 15 s on 4 vCPUs (AMD EPYC).", "r²SCAN single point, 4 runs (5 atoms): from 6 s (288 k-points, light settings) to 12 s (864 k-points) on 4 vCPUs (AMD EPYC), summing to 36 s.", "r²SCAN relaxation, 2 runs (5 atoms, 5 steps): 14 s (400 k-points) and 21 s (864 k-points) on 4 vCPUs (AMD EPYC).", "r²SCAN single point with band energies (5 atoms, 400 k-points, bands at 184 k-points): 21 s on 4 vCPUs (AMD EPYC).", "Together these used 7.1 vCPU-minutes."]}}